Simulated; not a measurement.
{"formula": "Mo3Al8", "space_group": "C2/m", "property": "core-level shift in X-ray photoemission", "of": {"line": "Al 2p", "reference": "aluminium, in space group 225"}, "method": {"name": "r²SCAN without spin–orbit coupling, with a core electron lifted to the Fermi level on one atom in a supercell of 55 atoms, and the valence electrons relaxed (ΔSCF). Our own script subtracts the reference crystal's result", "program": "VASP 6.6.1", "known_error": "In our tests on 43 lines of metals it missed the measured shifts by 0.3 eV on average, and Pd's and Pt's in intermetallics were about 0.6 too high."}, "notes": ["The sites of Al are numbered as the structure lists them, and a value without a site is the mean over its atoms.", "A positive shift is a higher binding energy than the reference's. The initial-state part is from the level's depth in the ground state, and the screening part is positive where the hole is screened less well than in the reference. Satellites, vibrations and surfaces are left out.", "The level's depth is from the crystal's own cell, and the screening part from two runs of the supercell with the same settings, with the hole and without. There the hole's atom is a species of its own, and the others may have softer PAW files.", "The reference was calculated at its measured structure."], "caution": "The crystal's structure or ground state is in some doubt; see the notes after the results.", "structure": {"cell": {"a": 9.174, "b": 3.632, "c": 10.027, "beta": 100.9}, "sites": [["Mo", "2a", 0, 0, 0], ["Mo", "4i", 0.0947, 0, 0.6595], ["Al", "4i", 0.1865, 0, 0.2777], ["Al", "4i", 0.2723, 0, 0.9098], ["Al", "4i", 0.3681, 0, 0.5418], ["Al", "4i", 0.4604, 0, 0.1795]], "relaxed_in": "r²SCAN", "starting_structure": "a calculated one from the Materials Project"}, "values": {"binding_energy_from_the_fermi_level_eV": 72.41, "binding_energy_shift_eV": -0.29, "initial_state_part_eV": -0.87, "screening_part_eV": 0.58, "binding_energy_from_the_fermi_level_by_site_eV": {"Al1": 72.31, "Al2": 72.44, "Al3": 72.35, "Al4": 72.53}, "binding_energy_shift_by_site_eV": {"Al1": -0.39, "Al2": -0.26, "Al3": -0.35, "Al4": -0.17}, "initial_state_part_by_site_eV": {"Al1": -0.97, "Al2": -0.83, "Al3": -0.9, "Al4": -0.77}, "screening_part_by_site_eV": {"Al1": 0.57, "Al2": 0.57, "Al3": 0.56, "Al4": 0.61}, "counted_from": "the Fermi level", "reference_counted_from": "the Fermi level"}, "ground_state": {"method": "r²SCAN", "program": "our DFT code", "energy_above_hull_meV_per_atom": 0, "magnetic_order": "none"}, "notes_on_the_results": {"notes": ["The supercell has few carriers with which to screen the hole at Al1, Al2, Al3 and Al4, and its Fermi level rises by 0.4 eV, so the energy may be too high by up to that much.", "The remaining notes are on the crystal's structure and ground state.", "The ground state's bands, in r²SCAN, touch or overlap only slightly, and that functional can close a real gap."]}, "run_times": {"this_property": ["VASP, r²SCAN ground state with its core levels, 2 runs: 12 s (1 atom, 23×23×23 k-mesh) and 3.4 min (11 atoms, 540 k-points) on 16 vCPUs (AMD EPYC).", "VASP, r²SCAN ΔSCF core-level binding energy from a ground state and a core-hole run, 5 runs: from 77 s (27 atoms, 4×4×4 k-mesh) to 12 min (55 atoms, 36 k-points) on 16 vCPUs (AMD EPYC), summing to 41 min.", "Together these used 12 vCPU-hours.", "Its runs, timed or not, include those on its reference."]}}